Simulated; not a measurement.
{"material": "amorphous Si₆₉B₃₁ oxynitride with 45% N", "nominal_atomic_percent": {"B": 12.37, "N": 27.04, "O": 33.05, "Si": 27.53}, "how_its_cells_were_made": "The learned potential PET-MAD-S 1.6 cooled 6 melts of about 101 atoms (starting temperature 3800 to 4300 K) at 100 to 120 K/ps, with its pressure corrected to DFT's, to 45% of their starting temperature, and then to 300 K in a few ps. VASP, in r²SCAN+rVV10 without spin, then relaxed each glass's atoms and volume at 0 K. Springs kept the hot anions from pairing. So fast a quench leaves more disorder than a real glass has, and the composition may really crystallise or unmix.", "caution": "Some of these results are doubtful; see the notes after them.", "cell": "Number 4 of 6. One cell's values scatter about the glass's.", "atoms_in_the_cell": {"B": 12, "N": 28, "O": 34, "Si": 29}, "structure": {"method": "A learned potential's quench, last relaxed in r²SCAN+rVV10 by our DFT code.", "cubic_cell_side_angstrom": 10.626, "positions_angstrom": {"B": [[7.55, 2.8, 0.3], [1.61, 9.93, 10.24], [9.95, 9.65, 5.4], [4.99, 4.77, 6.19], [1.3, 3.78, 3.51], [1.62, 5.85, 10.41], [9.62, 3.13, 4.74], [10.11, 5.09, 3.34], [4.62, 6.83, 7.61], [4.28, 0.11, 3.06], [2.9, 1.81, 4.02], [9.46, 7.03, 1.96]], "N": [[4.23, 7.66, 8.56], [8.68, 4.17, 5.18], [0.76, 4.7, 10.61], [9.08, 5.83, 9.8], [10.5, 3.67, 3.65], [7.0, 8.14, 9.96], [9.68, 5.59, 2.04], [0.41, 8.72, 5.15], [6.56, 6.54, 1.18], [9.86, 10.25, 6.75], [4.36, 9.36, 3.46], [0.32, 9.61, 9.65], [4.19, 6.66, 2.86], [5.58, 10.34, 9.23], [7.4, 2.19, 9.66], [2.84, 9.37, 9.86], [1.34, 6.73, 9.3], [2.17, 2.97, 4.33], [6.56, 8.65, 7.13], [10.43, 6.01, 4.49], [1.61, 8.71, 7.54], [3.78, 4.02, 6.95], [7.1, 9.08, 2.44], [5.33, 6.21, 6.67], [7.26, 0.83, 7.21], [8.93, 3.31, 0.33], [3.02, 0.89, 2.99], [1.35, 0.13, 0.76]], "O": [[1.82, 7.71, 3.13], [2.8, 3.39, 9.43], [0.38, 2.23, 9.74], [4.58, 4.55, 1.82], [4.75, 10.5, 6.67], [8.93, 7.65, 0.89], [5.09, 2.26, 8.53], [3.05, 7.91, 5.3], [5.43, 0.78, 2.74], [9.15, 0.68, 10.34], [10.21, 5.55, 7.24], [6.7, 2.75, 1.39], [4.94, 8.97, 0.8], [1.91, 4.83, 2.81], [2.7, 6.05, 0.6], [6.23, 4.09, 6.12], [8.08, 6.59, 6.05], [9.43, 2.17, 7.96], [9.8, 7.87, 2.95], [8.05, 0.94, 2.68], [2.82, 1.58, 7.54], [6.18, 7.71, 4.61], [3.9, 1.82, 5.14], [9.75, 9.96, 1.79], [9.69, 7.89, 8.11], [2.06, 2.66, 1.17], [3.88, 0.82, 0.49], [6.55, 10.23, 4.85], [9.05, 9.91, 4.4], [4.33, 4.71, 4.81], [6.66, 5.17, 3.58], [2.35, 10.46, 5.62], [9.53, 1.89, 5.35], [6.69, 2.62, 4.05]], "Si": [[5.65, 5.7, 2.41], [2.53, 1.14, 1.37], [6.38, 8.29, 1.04], [6.62, 7.26, 6.1], [3.39, 3.56, 5.37], [6.05, 9.1, 3.79], [3.65, 2.86, 8.19], [9.74, 4.77, 0.45], [10.61, 9.24, 8.02], [8.99, 1.18, 6.79], [10.31, 10.47, 0.38], [1.92, 8.91, 5.92], [3.45, 0.71, 6.35], [4.31, 10.08, 10.39], [9.38, 5.61, 5.81], [7.03, 4.04, 4.72], [6.38, 1.29, 8.71], [2.5, 8.04, 8.84], [6.7, 1.79, 2.68], [1.47, 3.2, 10.35], [6.35, 10.25, 6.44], [6.01, 8.74, 8.75], [9.27, 2.16, 9.62], [10.26, 6.45, 8.62], [8.55, 10.03, 2.84], [3.38, 7.91, 3.66], [7.89, 6.8, 10.56], [3.22, 5.46, 2.04], [0.38, 7.54, 3.95]]}}, "density": {"method": "The volume that VASP's r²SCAN+rVV10 gave after the learned potential's quench.", "known_error": "It was 4% from the measured density (root mean square) in 45 oxide glasses and dense films.", "g_per_cm3": 2.6}, "thermal_conductivity": {"method": "Calculated by the harmonic theory of Allen and Feldman, in r²SCAN+rVV10 without spin, by our plane-wave PAW DFT code. That relaxed the cell's atoms again at its volume, to 0.003 eV/Å, and found its force constants by perturbation theory, at 500 eV and Γ. They were interpolated to 4×4×4 wavevectors, with the long-ranged forces of the Born charges. A mode's diffusivity sums its couplings to the others by the heat flux, and we gave that sum's delta function a Gaussian's standard deviation of 1.8 meV, which is four spacings of the lower half of the modes. The modes have Bose–Einstein statistics, and the structure is frozen at every temperature. Anharmonicity, the long free paths of sound waves, any electrons' heat and a film's interfaces are left out.", "known_error": "It usually reads low, and it failed its check on films. For about 55 bulk oxide glasses at room temperature, it gave a median 0.8 of the measured value, and 0.65 to 1.1 for eight in ten. About a quarter of those were measured as diffusivities, which we multiplied by our own heat capacities. For 19 oxide and nitride films the median was 0.8 too, but that range was 0.5 to 1.6, and it predicted the changes between one laboratory's films no better than assuming none. In–Zn and In–Ga–Zn oxides read 0.45 to 0.75, and no oxide of Hf or Zr could be checked. Other temperatures are nearly unchecked, and the cold values can be much lower still, as Si₃N₄'s was at 100 K.", "cautions": ["Some of these results are doubtful; see the notes after them."], "at_300_k_w_per_m_k": 1.11, "along_x_y_and_z_at_300_k_w_per_m_k": [1.2, 1.05, 1.09], "by_temperature_w_per_m_k": {"100 K": 0.444, "150 K": 0.685, "200 K": 0.868, "250 K": 1.01, "300 K": 1.11, "400 K": 1.26, "500 K": 1.35, "600 K": 1.41}, "notes_on_the_results": {"cautions": ["In this cell, halving or doubling the Gaussian changes the value at 100 K by 11%."]}}, "dielectric_response": {"method": "Perturbation theory in r²SCAN+rVV10 by our DFT code, on a shifted 2×2×2 mesh, with the ions' part from the harmonic modes at Γ. One soft mode can dominate that part in a cell.", "known_error": "These weren't themselves checked against measurements. In 356 oxide cells both constants were a median 2% above those of a method in VASP, whose static constant erred by about 25% against measured oxides. That one was 1.6 to 1.8 times too high for five of nine films with much La or Zr, and only 0.4 to 0.6 of the four highest measured constants, those of Nb₂O₅, SrTa₂O₆, LaLuO₃ and a bismuth borate.", "electronic_dielectric_constant": 3.02, "static_dielectric_constant": 5.73, "mean_born_charges_e": {"B": 2.1, "N": -2.13, "O": -1.81, "Si": 3.31}}, "notes_on_the_results": {"caution": ["In this cell, as last relaxed in r²SCAN+rVV10 by our DFT code, boron has only two neighbours within 2 Å at 1 of 12 sites. The learned potential's fast quench often leaves such atoms, which a real glass needn't have. In r²SCAN+rVV10, cells with them typically have a harmonic mode at 1,800 to 2,100 cm⁻¹, which cells without them lack."]}, "run_times": ["r²SCAN+rVV10 relaxation, perturbation theory with a field and Allen–Feldman sums in our DFT code (103 atoms): 386 s on 16 vCPUs (AMD EPYC)."]}